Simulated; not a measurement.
{"formula": "SrNiRh", "space_group": "Imma", "property": "electric field gradients and quadrupole couplings", "method": {"name": "r²SCAN", "program": "our DFT code", "known_error": "In our tests on 74 crystals, none a known magnet or with a U, 83 quadrupole couplings lay typically 10% from the measured ones, but small ones can be far off, and in four salts with nearly degenerate d orbitals Fe's Mössbauer splittings were mostly 1.6 to 3 times too large."}, "notes": ["The gradients are for atoms at rest. Vzz is the tensor's principal value of largest size. A coupling is the size of eQVzz/h, for the isotope's tabulated quadrupole moment Q (Stone, IAEA, INDC(NDS)-0833, 2021).", "The gradient at Ni is less sure than the known error says. In our repeats of gradients over 0.3 × 10²¹ V/m² that passed our other checks, our DFT code's and VASP's sizes differed by over a quarter at 17 of 48 sites of Ni and 12 of 44 of Ir, against 4% of all others.", "The gradients are those of the magnetic state, whose order, uneven filling of the orbitals or slight distortion can give a site a gradient or an asymmetry that the structure's symmetry forbids. Where it makes a site's atoms differ, the largest is given. An NQR line leaves out the hyperfine field of that order, which would split it."], "caution": "Some of these results are doubtful; see the notes after them.", "structure": {"cell": {"a": 5.223, "b": 5.474, "c": 7.465}, "sites": [["Sr", "4e", 0, 0.25, 0.6244], ["Ni", "4c", 0.25, 0.25, 0.25], ["Rh", "4a", 0, 0, 0]], "relaxed_in": "r²SCAN", "starting_structure": "a calculated one from the Alexandria database"}, "values": {"sites": {"Sr": {"Vzz_1e21_V_per_m2": -0.78, "asymmetry": 0.9, "isotope": "87Sr", "quadrupole_coupling_size_MHz": 5.73, "highest_NQR_line_MHz": 0.889}, "Ni": {"Vzz_1e21_V_per_m2": 0.6, "asymmetry": 0.91, "Vzz_axis": "along b", "isotope": "61Ni", "quadrupole_coupling_size_MHz": 2.34, "highest_NQR_line_MHz": 1.32}, "Rh": {"Vzz_1e21_V_per_m2": -6.73, "asymmetry": 0.08}}}, "ground_state": {"method": "r²SCAN", "program": "our DFT code", "energy_above_hull_meV_per_atom": 36, "magnetic_order": "antiferromagnetic", "kind_of_order_is_decided_in_this_method": false}, "notes_on_the_results": {"notes": ["By Löwdin's projections, Ni's d orbitals hold 8.83 electrons, and dxy + dx²−y² − (dxz + dyz)/2 − dz² is −0.07, with z along the axis of Vzz. These counts move charge from anions to cations, so they compare only between sites with like neighbours, and to about 0.03 electron. A positive imbalance makes Vzz more positive, but uneven p orbitals, which aren't counted, often outweigh it.", "At Sr and Rh, a coarser mesh of k-points may change the gradient by up to a quarter, or by 0.04 × 10²¹ V/m² where it is small.", "Where the asymmetry is near 1, Vzz's sign and axis say little.", "The remaining notes are on the crystal's structure and ground state.", "The magnetic order is undecided, since the lowest states are too close to rank with confidence. DFT often gives a metal weak moments that the real one lacks, so this one's may not be real."]}, "run_times": {"this_property": ["Our DFT code, r²SCAN single point with electric field gradients, 2 runs (12 atoms, spin-polarised): 25 s (420 k-points) and 50 s (864 k-points) on 16 vCPUs (AMD EPYC).", "Our DFT code, r²SCAN single point (12 atoms, 400 k-points, spin-polarised): 33 s on 16 vCPUs (AMD EPYC).", "Together these used 29 vCPU-minutes."]}}